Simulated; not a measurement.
{"formula": "RbMg4Sb2As", "space_group": "P4/mmm", "property": "relaxed structure and formation energy", "method": {"name": "r²SCAN+rVV10", "program": "dft"}, "notes": ["A learned potential took the relaxation's first steps, and DFT finished it. No distortion of lower symmetry was looked for, except any that an order of spins or orbitals brings, so the crystal may be unstable against one.", "The values with spin–orbit coupling rest on a further run, with no atom moved. All the others leave it out.", "The hull is built from a list of measured and predicted phases of these elements, in the same method. Most of those were relaxed by a learned potential and then loosely by DFT, which in a few left the potential's cell as it was.", "The formation energy is relative to bcc Rb, hcp Mg, rhombohedral Sb and grey As.", "Our list of phases has no other structure of this formula, so none was compared.", "Without spin–orbit coupling, a narrow gap in r²SCAN+rVV10 of a compound of Sb, Te, Hg or Tl can be too wide as well as too narrow."], "values": {"formation_energy_eV_per_atom": -0.664, "energy_above_hull_meV_per_atom": 31, "cohesive_energy_eV_per_atom": 2.76, "band_gap_eV": 1.15, "gap_is_direct": false, "least_direct_gap_eV": 1.24, "density_g_per_cm3": 3.62, "volume_Å3_per_atom": 28.76, "magnetic_order": "none", "formation_energy_with_spin_orbit_eV_per_atom": -0.664, "band_gap_with_spin_orbit_eV": 1.09, "least_direct_gap_with_spin_orbit_eV": 1.09, "dimensions_of_bonding": 3, "is_polar": false, "nearest_neighbours_Å": {"Mg–Sb": 2.79, "Mg–As": 2.84, "Rb–Sb": 3.93}, "neighbours": {"Rb": "8 Sb at 3.93 Å, 8 Mg at 4.41 Å and 4 Rb at 4.60 Å", "Mg": "2 Sb at 2.79 Å, 2 As at 2.84 Å and 5 Mg (4 at 3.25 and 1 at 3.33 Å)", "Sb": "4 Mg at 2.79 Å and 4 Rb at 3.93 Å", "As": "8 Mg at 2.84 Å [AsMg₈ cube]"}, "lowest_mixture_of_other_formulas": [{"formula": "Rb2Mg5Sb4", "space_group": "Cmcm", "share_of_atoms": 0.688, "formation_energy_eV_per_atom": -0.656, "structure_is_by_analogy": true}, {"formula": "Mg3As2", "space_group": "Ia-3", "share_of_atoms": 0.312, "formation_energy_eV_per_atom": -0.78, "structure_is_from": "the Materials Project"}], "energy_above_that_mixture_meV_per_atom": 31}, "structure": {"cell": {"a": 4.601, "c": 10.868}, "sites": [["Rb", "1a", 0, 0, 0], ["Mg", "4i", 0, 0.5, 0.3466], ["Sb", "2h", 0.5, 0.5, 0.2021], ["As", "1b", 0, 0, 0.5]], "relaxed_in": "r²SCAN+rVV10", "before_relaxation": {"source": "a calculated one from the Open Quantum Materials Database", "space_group": "P4/mmm", "cell": {"a": 4.642, "c": 11.045}, "sites": [["Rb", "1a", 0, 0, 0], ["Mg", "4i", 0, 0.5, 0.3471], ["Sb", "2h", 0.5, 0.5, 0.2016], ["As", "1b", 0, 0, 0.5]]}}, "notes_on_the_results": {"notes": ["No moments survive from a start with parallel spins.", "The band gap is indirect, from a point near k = (0.09, 0.09, 0) to Γ. At their nearest, the two edges' k-points lie 0.17 Å⁻¹ apart. The least direct gap lies at Γ. Here k is in the reciprocal axes of the conventional cell."], "on_the_method": {"known_error": "On compounds with a large volume per atom in our tests, it missed measured formation enthalpies by 0.06 eV per atom and volumes by 1.7% on average. Its competing phases and elements may have used any of our builds. Put on one zero, their energies agreed within 0.13 meV per atom in nine of ten, but about one magnetic run in fifty ended in another state."}}, "run_times": {"relaxation_and_ground_state": ["The learned potential PET-MAD, first guess at the structure, which DFT may not use (8 atoms): 12 s on 4 vCPUs (AMD EPYC).", "r²SCAN+rVV10 single point, 3 runs (8 atoms): from 7 s (32 k-points) to 13 s (75 k-points, spin-polarised) on 4 vCPUs (Intel Xeon), summing to 29 s.", "r²SCAN+rVV10 relaxation (8 atoms, 75 k-points, 5 steps): 15 s on 4 vCPUs (Intel Xeon).", "r²SCAN+rVV10 single point with band energies, 2 runs (8 atoms, 75 k-points): 8 s (bands at 37 k-points) and 9 s (bands at 40 k-points) on 4 vCPUs (Intel Xeon).", "r²SCAN+rVV10+SOC single point with band energies (8 atoms, 32 k-points, bands at 9 k-points): 9 s on 16 vCPUs (Intel Xeon).", "Together these used 7.3 vCPU-minutes."]}}